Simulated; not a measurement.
{"formula": "SrPdSn3", "space_group": "I4mm", "property": "thermal expansion", "method": {"name": "the quasi-harmonic approximation to first order (Grüneisen's relation), by finite displacements in r²SCAN", "program": "The DFT code for the forces and stresses, with our own scripts for the phonons and their sums", "known_error": "In our test of r²SCAN on 24 metals, mostly elements, the mean coefficient near 300 K was typically 10% from the measured one, and nine in ten were within 27%, while along an axis r²SCAN and PBEsol differed by up to 7 × 10⁻⁶/K in seven metals, and by 17 in a layered one."}, "notes": ["The phonons are frozen waves at 2 special wavevectors, in supercells of up to 20 atoms, with the crystal pulled and pushed by up to 0.8%.", "The modes and the stiffness are kept as at 0 K, so above 300 K a real crystal's coefficient usually rises further than these do.", "The full quasi-harmonic approximation, which lets the crystal soften as it swells, is no surer than the first order. Here the full approximation takes each frequency as a straight line in the strain. In our test on seven cubic crystals, a fifth to a third of its rise over the first-order value came from that simplification.", "In our test, a finer set of wavevectors typically moved the Grüneisen parameter of a group of modes by under 0.1, but by up to 0.4, and its mean frequency by up to 6%.", "The listed modes are at the volume of 0 K, and their Grüneisen parameters are for pressure from all sides. A single mode's is less sure than a group's, above all at a low frequency.", "In a metal the axes are much less sure than their mean.", "Left out are defects, melting and other changes of phase, and any anharmonicity beyond the modes' shift with strain.", "A mean coefficient is over the directions, and at one temperature unless a range is named. The bulk moduli are Reuss's bound. Those at 0 and 300 K are the static lattice's at those temperatures' volumes, so they have only the softening that comes from swelling. The modes are grouped by frequency, and their Grüneisen parameters are weighted by heat capacity. Those, the thermal pressures and any compliances are at the volume of 0 K with zero-point motion, and the mean coefficient is the thermal pressure over three times the modulus there.", "Wavevectors q are in the reciprocal axes of the conventional cell.", "The values leave out spin–orbit coupling."], "caution": "Some of these results are doubtful; see the notes after them.", "structure": {"cell": {"a": 4.831, "c": 11.286}, "sites": [["Sr", "2a", 0, 0, 0], ["Pd", "2a", 0, 0, 0.3535], ["Sn", "2a", 0, 0, 0.585], ["Sn", "4b", 0, 0.5, 0.2498]], "relaxed_in": "r²SCAN", "starting_structure": "a measured one from the Crystallography Open Database"}, "values": {"mean_linear_expansion_at_300_K_1e-6_per_K": 14.7, "expansion_by_axis_at_300_K_1e-6_per_K": {"a": 17.1, "b": 17.1, "c": 10.1}, "thermal_pressure_by_axis_at_300_K_MPa_per_K": {"a": 2.8, "b": 2.8, "c": 2.7}, "compliances_at_0_K_per_TPa": {"S11 + S12": 14.8, "S13": -8.9, "S33": 22.0}, "mean_linear_expansion_by_temperature_1e-6_per_K": {"100 K": 12.0, "200 K": 14.2, "300 K": 14.7, "400 K": 14.9, "500 K": 15.1, "700 K": 15.2, "1000 K": 15.3, "1300 K": null}, "mean_linear_expansion_from_300_to_1000_K_1e-6_per_K": 15.1, "fully_quasi_harmonic_expansion_at_300_K_1e-6_per_K": 16.1, "electrons_part_of_expansion_1e-6_per_K": 0.1, "mean_gruneisen_parameter_at_300_K": 1.78, "mean_frequency_by_third_of_the_modes_cm-1": {"lowest": 59, "middle": 98, "highest": 155}, "gruneisen_parameter_by_third_of_the_modes": {"lowest": 1.4, "middle": 1.9, "highest": 2.1}, "part_of_mean_expansion_by_third_of_the_modes_1e-6_per_K": {"lowest": 3.8, "middle": 5.2, "highest": 5.6}, "thermal_pressure_at_300_K_MPa_per_K": 2.8, "zero_point_swelling_percent_of_volume": 0.36, "volume_at_300_K_Å3_per_atom": 26.71, "density_at_300_K_g_per_cm3": 6.84, "static_bulk_modulus_GPa": 63, "bulk_modulus_at_0_K_GPa": 62, "bulk_modulus_at_300_K_GPa": 60, "heat_capacity_at_constant_pressure_at_300_K_J_per_K_mol_atoms": 25.2, "specific_heat_at_300_K_J_per_g_K": 0.229, "electrons_part_of_heat_capacity_J_per_K_mol_atoms": 0.2, "calculated_wavevectors": [{"at": "q = (1/4, 0, 3/4)", "percent_of_zone": 50.0, "modes_as_cm-1_and_gruneisen_parameter": [[41, 0.7], [41, 1.1], [61, 1.1], [66, 1.5], [76, 2.5], [77, 2.1], [88, 1.9], [94, 1.9], [101, 1.9], [117, 2.1], [124, 2.0], [126, 1.9], [166, 2.1], [173, 2.08], [186, 2.32]]}, {"at": "q = (1/2, 1/4, 1/4)", "percent_of_zone": 50.0, "modes_as_cm-1_and_gruneisen_parameter": [[51, 0.6], [55, 1.0], [57, 1.1], [70, 2.0], [72, 2.2], [84, 1.9], [89, 1.7], [100, 1.8], [113, 2.0], [121, 1.9], [131, 2.0], [142, 2.2], [150, 2.0], [167, 2.1], [188, 2.36]]}]}, "measured": ["Measured: volume 25.77 Å³/atom (diffraction)."], "ground_state": {"method": "r²SCAN", "program": "dft", "energy_above_hull_meV_per_atom": 0, "magnetic_order": "none"}, "notes_on_the_results": {"notes": ["The wavevectors were chosen by the learned potentials PET-OMAD and PET-MAD, which give 13.8 and 15.4 × 10⁻⁶/K for the mean coefficient at 300 K, on structures that the potentials relaxed and DFT didn't. In our tests such a set typically missed a denser one's mean coefficient by 1%, and one time in ten by 4%, and an axis by three times as much.", "By 1300 K its length along an axis has changed by over 1.7%, beyond which this first-order theory isn't trusted. At face value, and if the crystal stays solid, its mean coefficient is 15.4 × 10⁻⁶/K at 1300 K, which isn't counted as a result.", "No mode at these wavevectors has a negative Grüneisen parameter.", "In DFT the crystal has no imaginary mode at the wavevectors that were calculated for these numbers, near the volume that zero-point motion gives it. The electrons are smeared by 0.25 eV, which can hide an instability that comes from states near the Fermi level. The crystal is stable throughout the zone in the learned potentials PET-OMAD, PET-MAD and PET-OMat, on structures that the potentials relaxed and DFT didn't.", "A separate calculation of its harmonic spectrum, by frozen waves, found no imaginary mode at its own wavevectors."]}, "run_times": {"this_property": ["The learned potential PET-OMAD, relaxation, and quasi-harmonic phonons in supercells (5-atom unit cell): 73 s on 4 vCPUs (AMD EPYC).", "The learned potential PET-MAD, relaxation, and quasi-harmonic phonons in supercells (5-atom unit cell): 85 s on 4 vCPUs (AMD EPYC).", "The learned potential PET-OMat, relaxation, and quasi-harmonic phonons in supercells (5-atom unit cell): 69 s on 4 vCPUs (AMD EPYC).", "r²SCAN single point, 16 runs (5 atoms, 600 k-points): 14 to 21 s each on 4 vCPUs (AMD EPYC), summing to 4.6 min.", "r²SCAN single point, 100 runs (20 atoms, 60 k-points): from 20 s to 64 s (both of those: 527 eV cutoff) on 16 vCPUs, summing to 58 min.", "Together these used 16 vCPU-hours."]}}